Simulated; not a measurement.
{"formula": "Sr3SeO6", "space_group": "P2_1/c", "property": "Seebeck coefficient against doping and temperature", "of": {"carriers": "holes"}, "method": {"name": "Boltzmann equation at a constant relaxation time, on r²SCAN's bands with spin–orbit coupling", "program": "The DFT code and BoltzTraP2 26.3.1", "known_error": "In our only tests with gaps over 1 eV in r²SCAN, on three oxides and TiCoSb, whose gaps reach 2.2 eV, it fell short of all 14 measured coefficients, typically by a third. Our checks add no k-points between the lines that a note describes, so a value can occasionally be off by several times what they show, above all where many bands cross near an edge, as in a supercell."}, "notes": ["Each mass is that of one parabolic band with as many holes and the same conductivity or Seebeck coefficient.", "The values without an axis are for grains of all orientations side by side. In so low a symmetry the axes are the conductivity's principal ones, which are found anew at each doping and temperature.", "While one sign of carrier conducts, the coefficient depends on how the relaxation time changes with energy, and not on its length. The second set of values has scattering in proportion to the density of states, which in doped crystals missed measurements by more, nearly always falling short, and sometimes had the wrong sign.", "Doping only moves the Fermi level in the static crystal's bands, which is crude at 10²¹ per cm³. Phonon drag and polarons are left out, and whether the crystal can be so doped or so heated isn't calculated.", "The remaining notes are on the crystal's structure and ground state.", "The crystal lies 26 meV per atom above another structure of this formula, one built by analogy with a form of Sr₃WO₆, in space group Cc.", "The gap in r²SCAN is typically 20 to 30% too narrow, by our tests."], "caution": "Some of these results are doubtful; see the notes after them.", "structure": {"cell": {"a": 5.78, "b": 5.84, "c": 9.974, "beta": 124.71}, "sites": [["Sr", "2a", 0, 0, 0], ["Sr", "4e", 0.26, 0.0369, 0.7506], ["Se", "2d", 0.5, 0, 0.5], ["O", "4e", 0.2116, 0.0236, 0.2869], ["O", "4e", 0.2881, 0.6816, 0.0368], ["O", "4e", 0.3694, 0.2494, 0.0452]], "relaxed_in": "r²SCAN", "starting_structure": "a calculated one from the Alexandria database"}, "values": {"net_doping_per_cm3": [1e+18, 1e+19, 1e+20, 1e+21], "seebeck_coefficient_microvolt_per_K": {"300 K": [784, 585, 388, 194], "600 K": [855, 657, 459, 262], "900 K": [904, 706, 508, 311]}, "seebeck_coefficient_with_scattering_by_density_of_states_microvolt_per_K": {"300 K": [734, 536, 339, 156], "600 K": [840, 641, 443, 251], "900 K": [903, 705, 507, 312]}, "seebeck_coefficient_by_axis_microvolt_per_K": {"best conducting": {"300 K": [788, 590, 392, 200], "600 K": [861, 663, 464, 268], "900 K": [906, 707, 509, 312]}, "second": {"300 K": [777, 578, 380, 186], "600 K": [842, 644, 446, 248], "900 K": [893, 695, 497, 300]}, "third": {"300 K": [786, 588, 390, 197], "600 K": [863, 664, 466, 270], "900 K": [915, 716, 518, 322]}}, "conductivity_over_relaxation_time_1e18_per_ohm_m_s": {"300 K": [0.0029, 0.029, 0.28, 2.5], "600 K": [0.0018, 0.018, 0.18, 1.7], "900 K": [0.0015, 0.015, 0.15, 1.4]}, "conductivity_over_relaxation_time_by_axis_1e18_per_ohm_m_s": {"best conducting": {"300 K": [0.0035, 0.035, 0.34, 3.1], "600 K": [0.0023, 0.023, 0.23, 2.2], "900 K": [0.0019, 0.019, 0.19, 1.9]}, "second": {"300 K": [0.0031, 0.031, 0.3, 2.7], "600 K": [0.0018, 0.018, 0.18, 1.7], "900 K": [0.0014, 0.014, 0.14, 1.3]}, "third": {"300 K": [0.0021, 0.021, 0.2, 1.8], "600 K": [0.0013, 0.013, 0.13, 1.3], "900 K": [0.0012, 0.012, 0.12, 1.1]}}, "fermi_level_below_the_valence_band_top_eV": {"300 K": [-0.18, -0.12, -0.06, 0.0], "600 K": [-0.42, -0.3, -0.18, -0.06], "900 K": [-0.67, -0.49, -0.31, -0.13]}, "conductivity_mass_in_electron_masses": {"300 K": [9.8, 9.8, 10, 11], "600 K": [16, 16, 16, 17], "900 K": [19, 19, 19, 20]}, "seebeck_mass_in_electron_masses": {"300 K": [9.5, 9.5, 9.4, 9.1], "600 K": [8.2, 8.2, 8.2, 8.1], "900 K": [8.0, 8.0, 8.0, 8.0]}, "highest_power_factor_over_relaxation_time_1e10_W_per_m_K2_s": {"300 K": 9.5, "600 K": 12, "900 K": 14}, "doping_at_that_power_factor_per_cm3": {"300 K": 1e+21, "600 K": 1e+21, "900 K": 1e+21}, "seebeck_coefficient_at_that_power_factor_microvolt_per_K": {"300 K": 194, "600 K": 262, "900 K": 311}, "gap_of_these_bands_eV": 3.49}, "ground_state": {"method": "r²SCAN", "program": "dft", "energy_above_hull_meV_per_atom": 26, "magnetic_order": "none"}, "notes_on_the_results": {"notes": ["The holes are so heavy that they may hop rather than move in bands, which the calculation assumes.", "The bands have a gap of 3.49 eV, against a gap of 3.49 eV without spin–orbit coupling.", "Within 0.3 eV of their top, the valence bands have maxima at the zone-boundary point k = (0, 0.5, 0.5) (one valley, shared by 2 bands), at the zone-boundary point k = (0.5, 0, 0) (one valley, 0.14 eV lower) and at the zone-boundary point k = (0.5, 0, 0) (one valley, 0.19 eV lower). Here k is in the reciprocal axes of the conventional cell. Valleys with a barrier of under 15 meV between them count as one. Where two bands cross, the interpolation can make the crossing look like a valley.", "The sums count the calculated bands' states within 1.2 eV of the band edges, with BoltzTraP2's limit on the Fermi function's argument (fd._FD_XMAX) set to 60. For the second set, our script finds the mean squared velocity at each energy in bins of 0.005 meV, on up to eight randomly shifted k-meshes.", "BoltzTraP2 interpolated the bands from 576 k-points that symmetry leaves distinct, and misses further points near the edges by about 1 meV. The crystal's lattice planes lie up to 8.2 Å apart, so each k-point near a band edge was put on a line of 12 across the zone, at right angles to those planes. As a check, the sums were repeated with lines of half as many, and with a Fourier series that is smoother from one line to the next, each time with other random shifts. That changes the given tables of Seebeck coefficients and conductivities by 2% or less, with a coefficient's size taken as at least 86 μV/K and at most 500.", "The highest power factor is sought among the dopings of 10¹⁷ to 10²¹ per cm³ that give the coefficient the carriers' own sign, and leave the Fermi level within 0.5 eV of the gap. At 300, 600 and 900 K it is still rising at one of those limits."]}, "run_times": {"this_property": ["r²SCAN+SOC single point with band energies, 3 runs (20 atoms, 36 k-points): from 19 s (bands at 5 k-points) to 2.0 min (bands at 148 k-points) on 16 vCPUs (Intel Xeon), summing to 3.4 min.", "r²SCAN+SOC single point with band energies, 2 runs (20 atoms, 36 k-points): 2.7 min (bands at 210 k-points) and 2.9 min (bands at 211 k-points) on 16 vCPUs (Intel Xeon).", "BoltzTraP2, band interpolation and Boltzmann transport, 3 runs (20 atoms, 17 bands): from 30 s (576 irreducible k-points) to 33 s (303 irreducible k-points) on 4 vCPUs (AMD EPYC), summing to 95 s.", "BoltzTraP2, band interpolation and search for valleys (20 atoms, 17 bands, 161 irreducible k-points): 3 s on 4 vCPUs (AMD EPYC).", "Together these used 2.5 vCPU-hours."]}}